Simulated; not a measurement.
{"material": "amorphous Zr₅₇Ta₂₇Al₁₆ oxide", "family": "optical oxide films and glasses", "design": {"base": "Zr", "second": "Al", "second_percent": 16, "third": "Ta", "third_percent": 27, "fourth": null, "fourth_percent": 0}, "nominal_atomic_percent": {"Al": 5.24, "O": 67.27, "Ta": 8.84, "Zr": 18.66}, "method": "One cell of this glass, which learned potentials quenched from the melt and DFT then relaxed. One cell's values scatter about the glass's. Springs kept the hot anions from pairing. So fast a quench leaves more disorder than a real glass has, and the composition may really crystallise or unmix. VASP then calculated the cells in r²SCAN+rVV10 at one k-point, without spin. A cell counts as relaxed if no force is over 0.15 eV/Å. A learned potential proposes how the ions follow a strain or a field, and directions in which it slides are pinned. That can leave one cell's modulus a fifth too high. The moduli are Voigt's averages, an upper bound. Neighbours are counted within 1.32 times the cation's usual distance to its three nearest anions, and their means are over the cations. The mean bond length averages each kind of bond's median. The formation energy is from the elements' crystals and molecules, whose runs had their own cutoff and k-meshes, with no correction. The electrons' responses are plain r²SCAN's. The spectrum is of independent electrons on a finer mesh, with the empty bands raised by HSE06's shift. Tauc's line is fitted where α is 30,000 to 200,000 per cm, and no gap is given where it ends well below the cells' lowest transitions. The index is at 633 nm, from ε∞ in a finite field, with that spectrum's dispersion.", "check_against_measurements": {"summary": "Against measurements on dense films and bulk glasses of oxides and oxynitrides, this method's mean error, and its root-mean-square error in a change, were: density 1% low and 5% (45 cases); Young's modulus 18% low and 21% (29 cases); index 1% high and 3% (34 cases); dielectric constant κ 3% low and 37% (76 cases); Tauc gap 13% low and 23% (31 cases, and 1 with no value). Over amorphous materials of all sorts, they were 1% high and 2% for 50 bond lengths, and 1% high and 13% for 53 coordination numbers. No formation energy or thermal conductivity was compared.", "properties": {"density": {"bar": "met", "least_change_taken_as_resolved": "12%"}, "Young's modulus": {"bar": "missed, with an error in a change of 21% (23% among films), against a bar of 11% and 64% for predicting no change", "least_change_taken_as_resolved": "26%"}, "refractive index": {"bar": "missed, with an error in a change of 4.1% among films, against a bar of 3.5% and 19% for predicting no change", "least_change_taken_as_resolved": "7%"}, "dielectric constant κ": {"bar": "missed, with an error in a change of 37% (45% among films), against a bar of 15% and 90% for predicting no change", "least_change_taken_as_resolved": "57%"}, "Tauc gap": {"bar": "missed, with an error in a change of 23%, against a bar of 9% and 39% for predicting no change", "least_change_taken_as_resolved": "26%"}, "mean bond length": {"bar": "missed, with an error in a change of 2.7% among films, against a bar of 2% and 22% for predicting no change", "least_change_taken_as_resolved": "4%"}, "mean coordination number": {"bar": "missed, with an error in a change of 13% (15% among films), against a bar of 10% and 69% for predicting no change", "least_change_taken_as_resolved": "17%"}}}, "known_limit": "In the comparison with measurements, five of nine films with much La or Zr had a calculated κ of 1.6 to 1.8 times the measured one, though two of LaLuO₃ had a third too little. So a rise in κ that comes from adding either may not be real.", "atoms_in_the_cell": {"Al": 5, "O": 68, "Ta": 9, "Zr": 19}, "density_g_per_cm3": 5.808, "youngs_modulus_gpa": 128.325, "mean_coordination": 5.879, "mean_bond_length_angstrom": 2.054, "formation_energy_ev_per_atom": -3.393, "static_dielectric_constant": 17.867, "refractive_index": 2.085, "tauc_gap_ev": 5.055, "bulk_modulus_gpa": 105.063, "shear_modulus_gpa": 49.491, "electronic_dielectric_constant": 4.196, "hse06_gap_between_levels_at_gamma_ev": 4.907, "failures": [], "structure_from_the_learned_potential": {"cubic_cell_side_angstrom": 10.964, "positions_angstrom": {"Al": [[3.326, 8.619, 1.432], [8.008, 1.282, 7.175], [7.378, 5.132, 6.624], [1.122, 5.695, 9.582], [4.707, 2.18, 10.81]], "O": [[3.775, 6.96, 0.904], [4.67, 8.796, 4.894], [2.21, 6.698, 6.884], [2.671, 5.227, 8.95], [8.373, 4.331, 5.344], [1.188, 6.346, 4.006], [5.887, 4.274, 6.329], [0.907, 3.784, 3.934], [8.343, 3.293, 10.468], [8.625, 8.414, 1.857], [4.113, 10.05, 0.604], [4.75, 2.941, 4.067], [7.138, 7.114, 10.188], [8.043, 4.969, 8.26], [2.216, 8.978, 5.722], [10.795, 6.888, 1.372], [5.42, 8.559, 2.045], [9.997, 5.937, 6.733], [2.526, 0.837, 8.117], [7.118, 6.359, 2.961], [8.716, 8.619, 8.007], [5.157, 5.459, 9.132], [0.2, 0.722, 6.992], [1.66, 0.136, 3.907], [10.514, 4.988, 9.515], [9.736, 0.148, 3.049], [7.357, 10.563, 2.666], [9.01, 2.652, 7.619], [2.847, 4.274, 2.455], [4.676, 6.84, 6.41], [3.513, 3.149, 7.511], [10.902, 8.732, 6.964], [4.358, 6.335, 3.563], [0.816, 9.851, 9.153], [3.356, 3.222, 0.001], [8.836, 1.219, 0.751], [2.544, 8.684, 3.058], [8.873, 10.862, 6.504], [6.522, 1.502, 8.082], [6.031, 9.076, 7.916], [1.699, 0.954, 10.93], [9.436, 6.782, 4.238], [3.139, 4.926, 5.383], [9.901, 4.842, 2.83], [4.45, 0.846, 9.692], [5.799, 1.39, 0.96], [4.5, 0.3, 6.144], [5.942, 3.143, 10.043], [7.447, 9.0, 5.215], [7.39, 1.479, 5.373], [1.687, 5.206, 0.222], [0.118, 3.285, 1.208], [2.032, 8.893, 0.256], [0.639, 2.862, 8.786], [5.628, 5.213, 0.859], [10.874, 9.798, 1.443], [2.329, 2.083, 5.414], [10.001, 9.261, 4.679], [0.265, 3.75, 6.49], [7.304, 6.856, 6.371], [4.627, 0.109, 3.166], [8.406, 5.354, 0.895], [9.394, 9.418, 10.419], [8.546, 0.447, 8.933], [7.669, 3.047, 2.832], [3.204, 9.09, 8.452], [0.875, 7.347, 9.215], [7.082, 10.291, 0.097]], "Ta": [[1.714, 8.36, 7.597], [5.934, 8.268, 6.243], [9.937, 4.215, 7.907], [5.445, 6.671, 2.168], [1.417, 2.039, 7.119], [2.94, 3.519, 4.223], [8.95, 10.364, 1.357], [5.643, 10.581, 1.724], [8.938, 6.628, 2.339]], "Zr": [[4.543, 1.456, 7.705], [3.438, 10.465, 4.703], [2.935, 7.146, 4.862], [10.049, 10.271, 8.18], [0.548, 9.689, 3.4], [4.03, 5.126, 7.371], [3.825, 5.25, 10.729], [2.739, 10.492, 9.923], [9.225, 7.864, 6.059], [9.024, 3.388, 1.44], [7.069, 5.017, 10.14], [1.004, 5.111, 2.225], [7.402, 8.861, 9.496], [8.42, 10.675, 4.557], [7.35, 1.519, 10.17], [10.448, 4.959, 4.887], [1.349, 2.803, 10.688], [0.157, 8.388, 10.894], [6.719, 3.157, 4.56]]}}, "structure_relaxed_by_dft": {"cubic_cell_side_angstrom": 10.944, "positions_angstrom": {"Al": [[3.365, 8.596, 1.443], [7.963, 1.185, 6.956], [7.156, 5.153, 6.407], [1.141, 5.331, 9.573], [4.922, 2.133, 10.763]], "O": [[3.754, 6.907, 1.007], [4.68, 8.608, 4.769], [2.228, 6.561, 6.806], [2.777, 5.367, 8.95], [8.207, 4.156, 5.34], [1.497, 6.363, 3.713], [5.726, 4.221, 6.1], [0.707, 3.863, 4.163], [8.679, 3.672, 10.113], [8.698, 8.464, 1.808], [4.163, 9.967, 0.56], [4.452, 2.622, 4.209], [7.146, 7.224, 10.065], [7.725, 5.057, 8.076], [2.311, 8.864, 5.765], [10.77, 6.827, 1.356], [5.366, 8.501, 2.093], [9.778, 5.942, 6.727], [2.492, 0.796, 8.218], [7.152, 6.446, 3.017], [8.662, 8.579, 7.84], [5.212, 5.367, 9.089], [10.93, 1.136, 8.037], [1.765, 0.348, 3.852], [10.349, 5.334, 9.44], [9.809, 0.306, 2.846], [7.459, 10.612, 2.588], [8.765, 2.561, 7.857], [2.404, 3.537, 2.408], [4.76, 6.778, 6.454], [3.461, 3.122, 7.636], [10.939, 8.749, 6.926], [4.399, 6.097, 3.586], [0.867, 9.68, 9.13], [3.656, 3.293, 10.93], [8.754, 1.32, 0.456], [2.531, 8.865, 3.017], [9.241, 0.107, 6.311], [6.45, 1.672, 7.792], [5.981, 9.104, 7.783], [1.877, 0.866, 0.156], [9.557, 6.747, 4.232], [3.067, 4.743, 5.338], [9.763, 4.81, 2.846], [4.552, 0.822, 9.641], [5.563, 1.382, 1.21], [4.416, 0.154, 6.144], [6.254, 3.083, 10.166], [7.531, 9.124, 5.219], [7.357, 1.366, 5.223], [1.736, 5.113, 0.323], [10.891, 3.266, 1.241], [2.05, 8.806, 0.266], [1.154, 3.347, 9.336], [5.685, 5.276, 0.821], [10.851, 9.831, 1.238], [1.939, 2.133, 5.799], [10.125, 9.279, 4.481], [0.001, 3.741, 6.888], [7.306, 6.848, 6.054], [4.784, 10.863, 3.28], [8.359, 5.435, 0.905], [9.405, 9.442, 10.238], [8.182, 0.121, 8.617], [7.491, 3.114, 2.773], [3.244, 8.959, 8.476], [1.022, 7.15, 9.206], [7.096, 10.126, 0.171]], "Ta": [[1.753, 8.233, 7.64], [5.957, 8.26, 6.12], [9.552, 4.371, 8.107], [5.452, 6.633, 2.216], [1.381, 2.275, 7.667], [2.628, 3.22, 4.375], [8.919, 10.412, 1.165], [5.685, 10.543, 1.697], [8.948, 6.685, 2.333]], "Zr": [[4.483, 1.377, 7.651], [3.425, 10.341, 4.63], [3.005, 7.037, 4.865], [10.074, 10.225, 8.155], [0.602, 9.905, 3.174], [3.956, 5.096, 7.318], [3.853, 5.315, 10.669], [2.797, 10.421, 9.929], [9.25, 7.918, 5.969], [8.903, 3.452, 1.37], [7.046, 5.23, 10.107], [0.886, 5.093, 2.307], [7.351, 9.018, 9.327], [8.567, 10.709, 4.402], [7.767, 1.908, 9.591], [10.103, 4.812, 5.004], [1.699, 2.751, 0.404], [0.207, 8.282, 10.771], [6.445, 2.985, 4.462]]}}, "run_times": ["melt and quench on the learned potential PET-MAD-S 1.6 (with VASP's single points, to correct its pressure), 6 runs (98 to 101 atoms): 7,807 to 10,423 s each on 4 vCPUs (AMD EPYC).", "r²SCAN+rVV10 relaxation in VASP, 6 runs (98 to 101 atoms): 371 to 1,185 s each on 16 vCPUs (AMD EPYC, Intel Xeon).", "r²SCAN response to a field in VASP, 4 runs (98 to 101 atoms): 859 to 3,890 s each on 16 vCPUs (AMD EPYC, Intel Xeon).", "r²SCAN+rVV10 force constants in VASP, 4 runs (98 to 101 atoms): 457 to 777 s each on 16 vCPUs (AMD EPYC, Intel Xeon).", "r²SCAN+rVV10 elastic constants in VASP, 6 runs (98 to 101 atoms): 663 to 2,618 s each on 16 vCPUs (AMD EPYC, Intel Xeon).", "HSE06 levels in VASP, 4 runs (98 to 101 atoms): 157 to 268 s each on 16 vCPUs (AMD EPYC, Intel Xeon).", "r²SCAN optical spectrum in VASP, 4 runs (98 to 101 atoms): 531 to 843 s each on 16 vCPUs (AMD EPYC, Intel Xeon)."]}